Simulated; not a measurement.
{"formula": "TiFe2Ni", "space_group": "P4/mmm", "property": "magnetic moments under pressure", "method": {"name": "r²SCAN, from cells of slightly less and more volume with the shape and atoms relaxed, at 0 K", "program": "dft", "known_error": "In our tests of r²SCAN on three strongly magnetic metals, the net moment's fall with pressure was within 12% of the measured one in two of them, but three times too small in YFe₂, and in 29 crystals whose d ln m/d ln V was 1 or more, another meta-GGA found no magnetic order in half, and typically differed by a factor of two in the rest."}, "notes": ["The remaining notes are on the crystal's structure and ground state.", "r²SCAN puts the magnetic metals Cr, Fe and Co too low in energy beside many of their compounds, so one that has been made can seem unstable, most of all where that element is among its competing phases.", "r²SCAN can give a metal moments that are too large, or that the real one lacks, and can choose the wrong order."], "caution": "Some of these results are doubtful; see the notes after them.", "structure": {"cell": {"a": 3.577, "c": 3.811}, "sites": [["Ti", "1a", 0, 0, 0], ["Fe", "2e", 0, 0.5, 0.5], ["Ni", "1c", 0.5, 0.5, 0]], "relaxed_in": "r²SCAN", "starting_structure": "a calculated one from the Alexandria database"}, "values": {"log_moment_slope_with_log_volume": 0.93, "hydrostatic_bulk_modulus_GPa": 171}, "ground_state": {"method": "r²SCAN", "program": "dft", "energy_above_hull_meV_per_atom": 116, "magnetic_order": "ferrimagnetic"}, "notes_on_the_results": {"notes": ["With 2% less and more volume (steps of 0.02 in ln V), and the shape and atoms relaxed, in the same magnetic order, the pressure changes by +3.57 and −3.25 GPa, which is a bulk modulus of 171 GPa. Each 1% of volume changes a by 0.27% and c by 0.45%.", "The integral of the spin density's size, which is 1.64 μB per atom, changes by −1.86% when squeezed and by +1.88% when stretched, so d ln m/d ln V is 0.93. The net moment changes by −0.008 and +0.006 μB per formula unit.", "Its elastic constants didn't settle whether the structure is mechanically stable, and these results are for it with its symmetry kept."]}, "run_times": {"this_property": ["r²SCAN relaxation in a fixed cell, 7 runs (4 atoms, 4,056 k-points, spin-polarised, 1 step): 7 to 14 s each on 16 vCPUs (Intel Xeon), summing to 79 s."]}}